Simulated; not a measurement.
{"formula": "Y3CuSiS7", "space_group": "P6_3", "property": "dielectric response", "method": {"name": "r²SCAN perturbation theory, at 0 K", "program": "dft"}, "notes": ["Our six compounds of Cu had electronic permittivities 15 to 38% too high.", "The indices and the reflectance, at normal incidence, hold well below the gap and above the vibrations, and the polarisability is by Clausius and Mossotti's relation. A single permittivity is a mean over directions, and the single index and the reflectance follow from the mean electronic permittivity. The principal indices are listed lowest first, and the birefringence is their spread.", "Tensors have x along a and y in the plane of a and b, and a Born tensor is that of the atom at its site's listed position, with a row for each direction of the field. An element's sites are numbered in the structure's order.", "The listed frequencies are harmonic, at Γ and transverse, with each degenerate set given once. Stability away from Γ wasn't calculated.", "The static permittivity is for a cell that keeps its shape, so it leaves out any part from a piezoelectric strain.", "The remaining notes are on the crystal's structure and ground state.", "r²SCAN puts Cu's and Ag's filled d levels too high, so such a compound's gap is typically 0.6 to 1.1 eV too narrow, and can close."], "caution": "Some of these results are doubtful; see the notes after them.", "values": {"static_permittivity": 15.3, "electronic_permittivity": 6.84, "ionic_permittivity": 8.45, "refractive_index": 2.62, "principal_refractive_indices": [2.575, 2.635, 2.635], "birefringence": 0.06, "reflectance_below_the_gap": 0.2, "electronic_polarisability_Å3_per_formula_unit": 38.1, "static_permittivity_tensor": [[14.5, 0, 0], [0, 14.5, 0], [0, 0, 17.0]], "electronic_permittivity_tensor": [[6.94, 0, 0], [0, 6.94, 0], [0, 0, 6.63]], "born_charges_e": [{"site": "Y", "mean": 3.97, "tensor": [[3.34, -0.19, -0.31], [-0.09, 4.82, -0.5], [-0.22, -0.08, 3.74]]}, {"site": "Cu", "mean": 0.27, "tensor": [[0.15, -0.02, 0], [0.02, 0.15, 0], [0, 0, 0.5]]}, {"site": "Si", "mean": 2.94, "tensor": [[2.74, 0.21, 0], [-0.21, 2.74, 0], [0, 0, 3.33]]}, {"site": "S1", "mean": -2.1, "tensor": [[-1.85, -0.05, 0], [0.05, -1.85, 0], [0, 0, -2.6]]}, {"site": "S2", "mean": -2.23, "tensor": [[-2.67, -0.14, -0.08], [-0.25, -1.54, 0.15], [0.02, 0.14, -2.49]]}, {"site": "S3", "mean": -2.1, "tensor": [[-2.51, 0.15, 0], [0.25, -2.13, 0.22], [-0.13, 0.15, -1.66]]}], "infrared_active_frequencies_cm-1": [59, 76, 98, 124, 138, 152, 153, 172, 181, 201, 202, 227, 233, 240, 261, 293, 304, 327, 338, 401, 503, 554], "permittivity_that_each_adds": [0.6, 0.22, 0.11, 0.31, 0.41, 0.04, 1.43, 1.94, 0.45, 0.29, 0.05, 0.05, 0.35, 0.02, 1.59, 0.1, 0.04, 0.04, 0.0, 0.0, 0.26, 0.13], "other_optical_frequencies_cm-1": [99, 100, 107, 109, 113, 122, 136, 162, 163, 186, 187, 213, 223, 233, 251, 263, 267, 296, 307, 313, 335, 400, 522, 560], "highest_polar_longitudinal_frequency_cm-1": 573}, "structure": {"cell": {"a": 9.887, "c": 5.704}, "sites": [["Y", "6c", 0.1291, 0.3574, 0], ["Cu", "2a", 0, 0, 0.4558], ["Si", "2b", "1/3", "2/3", 0.5892], ["S", "2b", "1/3", "2/3", 0.2209], ["S", "6c", 0.0941, 0.2565, 0.4713], ["S", "6c", 0.1072, 0.5835, 0.7375]], "relaxed_in": "r²SCAN", "starting_structure": "a calculated one from the Materials Project"}, "ground_state": {"method": "r²SCAN", "program": "dft", "energy_above_hull_meV_per_atom": 0, "magnetic_order": "none"}, "notes_on_the_results": {"notes": ["The k-mesh may be coarse for the vibrations. It wasn't refined further, since a small error in their forces would change the static permittivity by under 4%.", "Of the 8.45 that the ions add to the mean permittivity, 1.94 comes from the vibration at 172 cm⁻¹ (kinetic energy 51% S and 43% Y), 1.59 from that at 261 cm⁻¹ (81% S) and 1.43 from that at 153 cm⁻¹ (50% Y and 40% S). The lowest vibration that adds 0.1 or more is at 59 cm⁻¹ (61% Y, 21% S and 17% Cu), and adds 0.60. The polar vibrations' mean frequency, weighted by what each adds and taken over inverse squares, is 137 cm⁻¹.", "The lowest optical vibration's kinetic energy is 61% Y, 21% S and 17% Cu, and the highest one's 62% Si and 37% S."], "on_the_method": {"known_error": "In our tests against measurements, in r²SCAN, electronic permittivities over 5, in transition metals' compounds, were typically 16% too high (12 crystals), and static ones under 20 in those compounds were 13% off (10, mostly measured at room temperature)."}}, "run_times": {"this_property": ["r²SCAN DFPT Γ-point phonons, permittivity and Born charges with their ground state (24 atoms, 45 k-points, further k-points of its own for the field's response): 1.9 min on 16 vCPUs (AMD EPYC)."]}}